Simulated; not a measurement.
{"formula": "Tl3CuMn2Cl9", "space_group": "C2/m", "property": "magnetic ground state among collinear orders", "method": {"name": "r²SCAN+U (U = 1.7 eV on Mn)", "program": "dft", "known_error": "On oxides and halides with a U in our tests, it told rightly whether a magnet has a net moment or is an antiferromagnet in 158 of 184, missed measured ordered moments by 0.3 μB on average, and gave an order to 10 of 11 that really have none. Its competing phases and elements may have used any of our builds. Put on one zero, their energies agreed within 0.13 meV per atom in nine of ten, but about one magnetic run in fifty ended in another state."}, "notes": ["The moments are spins alone, and a site's is that within a sphere whose radius is about 0.4 of its atom's shortest bond.", "A label such as Cl4 counts that element's sites, in the structure's order.", "The values with spin–orbit coupling rest on a further run, with no atom moved and the spins started along c. All the others leave it out.", "r²SCAN binds monovalent Cu in halides too weakly against divalent Cu and the metal, by 0.3 to 0.5 eV for each Cu atom in our tests against measurement. So it makes the real CuCl, CuBr and CuI unstable, and halides with less Cu too stable."], "caution": "Some of these results are doubtful; see the notes after them.", "values": {"magnetic_order": "antiferromagnetic", "kind_of_order_is_decided_in_this_method": true, "net_moment_μB_per_formula_unit": 0.0, "site_moments_μB": {"Cu": [0.49, -0.49], "Mn": [4.36, -4.36], "Cl4": [0.04, -0.04]}, "with_spin_orbit": {"sizes_of_spin_moments_μB": {"Cu": 0.49, "Mn": 4.36}}, "without_it_on_the_same_k_points": {"sizes_of_spin_moments_μB": {"Cu": 0.49, "Mn": 4.36}}, "list_of_orders": [{"order": "parallel spins on Mn with Cu opposed", "energy_meV_per_magnetic_atom": 0}, {"order": "spins opposed in all of the Mn–Mn pairs at 5.02 Å and none at 6.91 Å", "energy_meV_per_magnetic_atom": 13.5}, {"order": "spins opposed in 5/6 of the Mn–Mn pairs at 5.02 Å and 1/3 at 6.91 Å", "energy_meV_per_magnetic_atom": 41}, {"order": "the ground state's order (spins opposed in 2/3 of the Mn–Mn pairs at 5.02 Å and 2/3 at 6.91 Å)", "energy_meV_per_magnetic_atom": 62}]}, "structure": {"cell": {"a": 12.395, "b": 6.926, "c": 8.608, "beta": 92.08}, "sites": [["Tl", "2a", 0, 0, 0], ["Tl", "4i", 0.3283, 0, 0.6676], ["Cu", "2c", 0, 0, 0.5], ["Mn", "4i", 0.3386, 0, 0.1722], ["Cl", "2b", 0, 0.5, 0], ["Cl", "4e", 0.25, 0.25, 0], ["Cl", "4i", 0.1885, 0, 0.3452], ["Cl", "8j", 0.067, 0.2381, 0.6685]], "relaxed_in": "r²SCAN+U (U = 1.7 eV on Mn)", "starting_structure": "a calculated one from the Alexandria database"}, "ground_state": {"method": "r²SCAN+U", "program": "dft", "energy_above_hull_meV_per_atom": 19}, "notes_on_the_results": {"notes": ["By their coarse meshes of k-points, the list's energies can be several meV off.", "The crystal's relaxation began in space group P-3m1 with 15 atoms in the primitive cell, and didn't keep that symmetry.", "Spins are opposed in all of the Mn–Mn pairs at 5.01 Å and in none at 5.07 Å. The spins form alternating (101) layers, 3.5 Å apart. The pairs that Cl bridges at over 140° are Cu–Cl–Mn at 4.85 Å (172°) and 5.14 Å (171°), 2/3 opposed; and Mn–Cl–Mn at 5.01 Å (180°) and 5.07 Å (180°), 2/3 opposed.", "This is the lowest state found from ten collinear starts. The list's distances and energies, per Mn, are from rougher runs with fewer k-points, on the structure to which parallel spins first relaxed. With the two compared states relaxed and with the full k-points, this state lies 2.3 meV per Mn below the state whose large Mn spins are parallel. The list leaves out further states, from +66 up.", "This order ends lower than in the list, after a relaxation that strains the crystal by up to 3.3% and shifts atoms by up to 0.30 Å.", "Parallel spins gain 15.6 meV per Mn by a distortion that changes the crystal's symmetry, to which an opposed order led, and the comparison allows for that.", "The electrons with a U may settle in several states, and this is the lowest that a search found in this cell.", "The ground state's band edges weren't searched for again with spin–orbit coupling, so its gap with that may be too wide.", "The crystal has moments on Cu, which has no U, and in our tests on such compounds the gap in r²SCAN+U was typically a third of HSE06's."]}}